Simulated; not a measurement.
{"formula": "BaSrFe2O6", "space_group": "P4/mmm", "property": "relaxed structure and formation energy", "method": {"name": "r²SCAN+U (U = 2.5 eV on Fe)", "program": "dft", "known_error": "On oxides and halides with a U in our tests, it missed measured formation enthalpies by 0.03 eV per atom and volumes by 1% on average. Its competing phases and elements may have used any of our builds. Put on one zero, their energies agreed within 0.13 meV per atom in nine of ten, but about one magnetic run in fifty ended in another state."}, "notes": ["A learned potential took the relaxation's first steps, and DFT finished it. No distortion of lower symmetry was looked for, except any that an order of spins or orbitals brings, so the crystal may be unstable against one.", "The hull is built from a list of measured and predicted phases of these elements, in the same method. Most of those were relaxed by a learned potential and then loosely by DFT, which in a few left the potential's cell as it was.", "The energies of the metals with a U, and of O₂, F₂ and Cl₂, each have a shift that is fitted to measured formation enthalpies.", "The states at the Fermi level are averaged over about 0.1 eV.", "A label such as O1 counts that element's sites, in the structure's order.", "The formation energy is relative to bcc Ba, fcc Sr (ferromagnetic in r²SCAN, unlike the real metal; the moments lower that metal by about 8 meV per Sr atom), Fe's fitted energy and O₂'s fitted energy.", "Our list of phases has no other structure of this formula, so none was compared.", "r²SCAN+U can choose the wrong magnetic order, or give one to a crystal that really has none."], "caution": "Some of these results are doubtful; see the notes after them.", "values": {"formation_energy_eV_per_atom": -2.196, "energy_above_hull_meV_per_atom": 26, "band_gap_eV": 0.0, "states_at_fermi_level_per_eV_per_atom": 0.14, "unenhanced_sommerfeld_coefficient_mJ_per_K2_per_mol_of_atoms": 0.32, "density_g_per_cm3": 6.03, "volume_Å3_per_atom": 11.91, "magnetic_order": "ferromagnetic", "kind_of_order_is_decided_in_this_method": true, "net_moment_μB_per_formula_unit": 8.0, "dimensions_of_bonding": 3, "is_polar": false, "nearest_neighbours_Å": {"Fe–O": 1.92, "Sr–O": 2.71, "Ba–O": 2.76}, "neighbours": {"Ba": "12 O (4 at 2.76 and 8 at 2.81 Å) [BaO₁₂ cuboctahedron]", "Sr": "12 O (8 at 2.71 and 4 at 2.76 Å) [SrO₁₂ cuboctahedron]", "Fe": "6 O (1 at 1.92, 4 at 1.95 and 1 at 1.99 Å) [FeO₆ octahedron]", "O1": "2 Fe at 1.99 Å (180° apart) and 4 Ba at 2.76 Å", "O2": "2 Fe at 1.92 Å (180° apart) and 4 Sr at 2.76 Å", "O3": "2 Fe at 1.95 Å (178° apart), 2 Sr at 2.71 Å and 2 Ba at 2.81 Å"}, "shortest_distances_of_other_pairs_Å": {"Sr–Fe": 3.36, "Ba–Fe": 3.4, "Fe–Fe": 3.83, "Ba–Sr": 3.9, "Ba–Ba": 3.91, "Sr–Sr": 3.91}, "lowest_mixture_of_other_formulas": [{"formula": "BaFeO3", "space_group": "R3m", "share_of_atoms": 0.5, "formation_energy_eV_per_atom": -2.208}, {"formula": "SrFeO3", "space_group": "Pm-3m", "share_of_atoms": 0.5, "formation_energy_eV_per_atom": -2.236, "structure_is_from": "the Materials Project"}], "energy_above_that_mixture_meV_per_atom": 26}, "structure": {"cell": {"a": 3.906, "c": 7.809}, "sites": [["Ba", "1a", 0, 0, 0], ["Sr", "1b", 0, 0, 0.5], ["Fe", "2h", 0.5, 0.5, 0.2546], ["O", "1c", 0.5, 0.5, 0], ["O", "1d", 0.5, 0.5, 0.5], ["O", "4i", 0, 0.5, 0.2595]], "relaxed_in": "r²SCAN+U (U = 2.5 eV on Fe)", "before_relaxation": {"source": "a calculated one from the Alexandria database", "space_group": "P4/mmm", "cell": {"a": 3.979, "c": 7.948}, "sites": [["Ba", "1a", 0, 0, 0], ["Sr", "1b", 0, 0, 0.5], ["Fe", "2h", 0.5, 0.5, 0.2542], ["O", "1c", 0.5, 0.5, 0], ["O", "1d", 0.5, 0.5, 0.5], ["O", "4i", 0, 0.5, 0.26]]}}, "notes_on_the_results": {"notes": ["Through its 12 O, Ba shares faces with 4 Ba, 2 Sr and 8 Fe, and corners with 4 Ba and 8 Sr. Through its 12 O, Sr shares faces with 2 Ba, 4 Sr and 8 Fe, and corners with 8 Ba and 4 Sr. Through its 6 O, Fe shares faces with 4 Ba and 4 Sr, and corners with 6 Fe (Fe–O–Fe 178 to 180°).", "The Fe ions lie on a symmetry axis and, by a rough count from the net moment, may have their d level partly filled, and no run started from a Jahn–Teller distortion that alternates from ion to ion. So r²SCAN+U could have missed a gap that needs such a distortion, or an order of the orbitals or charges.", "Occupations of the d shells' natural orbitals, out of 1 for each spin, with U = 2.5 eV on Fe: Fe, majority 1.00 × 3, 0.88 × 2 and minority 0.28 × 2, 0.17 × 3.", "The electrons with a U may settle in several states, and this is the lowest that a search found in this cell.", "The crystal comes out as a metal with its U, which suits insulators: a U favours moments, and an order of charges or orbitals that would open a gap can be missed."]}, "run_times": {"relaxation_and_ground_state": ["The learned potential PET-OMat, first guess at the structure, which DFT may not use (10 atoms): 10 s on 4 vCPUs (AMD EPYC).", "r²SCAN+U single point, 25 runs: from 5 s (10 atoms, 64 k-points, spin-polarised) to 27 s (20 atoms, 144 k-points, spin-polarised, light settings) on 4 vCPUs (AMD EPYC), summing to 6.0 min.", "r²SCAN+U single point, 9 runs (spin-polarised): from 9 s (20 atoms, 108 k-points, light settings) to 30 s (40 atoms, 96 k-points, light settings) on 16 vCPUs (AMD EPYC), summing to 2.5 min.", "r²SCAN+U search for the lowest filling of the orbitals, 2 runs (10 atoms, 18 k-points, spin-polarised, light settings): 7 s each on 4 vCPUs (AMD EPYC).", "r²SCAN+U relaxation, 5 runs (spin-polarised): from 11 s (10 atoms, 294 k-points, 5 steps) to 35 s (20 atoms, 400 k-points, 4 steps) on 16 vCPUs (AMD EPYC), summing to 95 s.", "r²SCAN+U single point with band energies, 3 runs (10 atoms, 784 k-points, spin-polarised): from 12 s (bands at 17 k-points) to 15 s (bands at 186 k-points) on 16 vCPUs (AMD EPYC), summing to 41 s.", "Together these used 1.7 vCPU-hours."]}}